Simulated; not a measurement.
{"formula": "Al2Si4O10(O2)", "space_group": "P-1", "property": "lattice thermal conductivity", "of": {"temperature_K": 600}, "method": {"name": "the phonons' Boltzmann equation with three-phonon, four-phonon and isotope scattering, and wave-like tunnelling between branches, on forces from r²SCAN+rVV10", "program": "The DFT code, phono3py 4.13 and FourPhonon 1.3, with our own scripts for the force constants", "known_error": "In our test of r²SCAN+rVV10 near 300 K on 14 crystals of layers or chains, and none of molecules, it was typically a factor of 1.4 from the measured value, and mostly too high."}, "notes": ["The crystal is taken as perfectly ordered, and any mixing of its elements on one kind of site, as in a solid solution, would usually lower the conductivity, and greatly if their masses differ widely.", "The conductivity is a mean over directions, for the perfect lattice as it is at 0 K, whether or not that survives to this temperature.", "The force constants were fitted to the forces in 142 randomly displaced supercells, with Born charges found by perturbation theory with r²SCAN.", "The strongest bonds set the cubic forces' share, which says little of a loosely held atom.", "The carriers' medians are weighted by the heat that each mode carries, and that of the free path needn't be the product of the other two. These medians follow whichever modes still carry the heat, so more scattering can raise them.", "Branches are counted from the lowest at each wavevector.", "The phonons' mesh has 405 wavevectors, and a listed mode's share of the heat is that of all its equivalent wavevectors together. The modes nearest Γ also stand for the longer waves that the mesh misses, so their shares, and those of the lowest frequencies, depend on the mesh. The four-phonon rates are sampled at random, so the lifetime and share of a mode that is scattered mostly that way can be far off.", "Tunnelling between branches is in the conductivity, and is left out of the shares of the heat and of the medians.", "The grains' walls are taken to scatter every phonon.", "An element's sites are numbered in the order in which the structure lists them.", "Wavevectors q are in the reciprocal axes of the conventional cell.", "The remaining notes are on the crystal's structure and ground state.", "The gap in r²SCAN+rVV10 is typically 20 to 30% too narrow, by our tests."], "caution": "Some of these results are doubtful; see the notes after them.", "structure": {"cell": {"a": 5.214, "b": 5.222, "c": 9.274, "alpha": 85.96, "beta": 79.53, "gamma": 60.08}, "sites": [["Al", "2i", 0.1857, 0.1854, -0.0002], ["Si", "2i", 0.2394, 0.5065, 0.7033], ["Si", "2i", 0.4151, 0.1499, 0.2978], ["O", "2i", 0.0569, 0.9217, 0.072], ["O", "2i", 0.0624, 0.2839, 0.3643], ["O", "2i", 0.1394, 0.4959, 0.8802], ["O", "2i", 0.3937, 0.174, 0.6367], ["O", "2i", 0.4724, 0.6288, 0.6655], ["O", "2i", 0.4591, 0.1028, 0.1205]], "relaxed_in": "r²SCAN+rVV10", "starting_structure": "a calculated one from the Alexandria database"}, "values": {"conductivity_W_per_m_K": 9.0, "conductivity_by_axis_W_per_m_K": {"a": null, "b": null, "c": null}, "principal_conductivities_W_per_m_K": [null, null, 14], "isotopically_pure_conductivity_W_per_m_K": 9.0, "conductivity_in_100_nm_grains_W_per_m_K": 7.4, "frequency_below_which_heat_is_carried_in_100_nm_grains_cm-1": {"50%": 135, "90%": 353}, "percent_of_heat_by_the_lowest_three_branches_in_100_nm_grains": 55, "lattice_thermal_diffusivity_mm2_per_s": 3.1, "isochoric_heat_capacity_MJ_per_m3_K": 2.93, "heat_carriers": {"median_free_path_nm": 14, "median_speed_km_per_s": 4.1, "median_lifetime_ps": 2.7, "percent_of_heat_capacity_that_carries_half_the_heat": 2.4}, "frequency_below_which_heat_is_carried_cm-1": {"50%": 114, "90%": 325}, "percent_of_heat_by_frequency_cm-1": {"0 to 50": 13, "50 to 100": 32, "100 to 150": 19, "150 to 200": 12, "200 to 250": 7, "250 to 300": 4, "300 to 350": 3, "350 to 400": 2, "400 to 450": 1, "over 450": 5}, "percent_of_heat_by_branch": {"1": 21, "2": 25, "3": 16, "4": 4, "5": 6, "6": 4, "7 to 54": 25}, "modes_that_carry_the_most_heat": [{"branch": 1, "at": "q = (1/9, 1/9, 0)", "equivalent_wavevectors": 2, "frequency_cm-1": 29, "speed_km_per_s": 4.1, "lifetime_ps": 31, "percent_of_heat": 1.2}, {"branch": 2, "at": "q = (0, 0, 1/5)", "equivalent_wavevectors": 2, "frequency_cm-1": 23, "speed_km_per_s": 3.0, "lifetime_ps": 56, "percent_of_heat": 1.1}, {"branch": 1, "at": "q = (0, 1/9, 0)", "equivalent_wavevectors": 2, "frequency_cm-1": 30, "speed_km_per_s": 4.1, "lifetime_ps": 24, "percent_of_heat": 0.9}, {"branch": 2, "at": "q = (1/9, −1/9, 0)", "equivalent_wavevectors": 2, "frequency_cm-1": 71, "speed_km_per_s": 4.8, "lifetime_ps": 23, "percent_of_heat": 0.9}, {"branch": 3, "at": "q = (0, 1/9, 0)", "equivalent_wavevectors": 2, "frequency_cm-1": 70, "speed_km_per_s": 7.7, "lifetime_ps": 6.6, "percent_of_heat": 0.9}, {"branch": 3, "at": "q = (1/9, 0, 0)", "equivalent_wavevectors": 2, "frequency_cm-1": 69, "speed_km_per_s": 8.0, "lifetime_ps": 6.0, "percent_of_heat": 0.9}, {"branch": 3, "at": "q = (1/9, 1/9, 0)", "equivalent_wavevectors": 2, "frequency_cm-1": 71, "speed_km_per_s": 8.1, "lifetime_ps": 5.7, "percent_of_heat": 0.9}, {"branch": 2, "at": "q = (0, 1/9, 0)", "equivalent_wavevectors": 2, "frequency_cm-1": 41, "speed_km_per_s": 4.4, "lifetime_ps": 18, "percent_of_heat": 0.8}], "heat_capacity_weighted_anharmonic_linewidth_percent_of_frequency": 2.4, "cubic_forces_at_classical_thermal_displacements_percent_of_harmonic": 18, "four_phonon_percent_of_heat_carrying_phonons_scattering": 16, "tunnelling_percent_of_conductivity": 9}, "ground_state": {"method": "r²SCAN+rVV10", "program": "dft", "energy_above_hull_meV_per_atom": 82, "magnetic_order": "none"}, "notes_on_the_results": {"notes": ["The direction of the lowest principal value lies 1° from the normal to a and b.", "The lowest value by direction isn't settled, since much of it is tunnelling between modes, which this method overestimates across weakly bound layers or chains. So only the highest counts as a value.", "The conductivity would be 20% higher without four-phonon scattering, and 5% lower in the relaxation-time approximation.", "Our own correction for the longest sound waves, which phono3py's mesh samples poorly, gives 8% of the conductivity.", "Tunnelling isn't calculated again for the mean values without four-phonon scattering, with one isotope of each element and in grains, but is held at 0.83 W/(m K).", "By the fitted force constants, the lowest optical mode at Γ is 105 cm⁻¹, moving the atoms mostly along a, with 52% of its kinetic energy on O (18% on O2 and 16% on O5) and 47% on Si (25% on Si1 and 23% on Si2); and the lowest mode of the waves that double the cell, at q = (0, 0, 1/2), is 19 cm⁻¹, moving the atoms mostly along a, with 53% of its kinetic energy on O, 31% on Si (16% on Si2 and 15% on Si1) and 16% on Al. Under 40 cm⁻¹ the fit can be off by tens of cm⁻¹, and can hide a weak instability.", "A separate calculation of its harmonic spectrum, by frozen waves, found no imaginary mode at its own wavevectors."]}, "run_times": {"this_property": ["Drawing of randomly displaced supercells: 4 s on 4 vCPUs (Intel Xeon).", "r²SCAN+rVV10 single point, 87 runs: from 8 s (54 atoms, 6 k-points) to 86 s (72 atoms, 2×2×2 k-mesh) on 4 vCPUs, summing to 41 min.", "r²SCAN+rVV10 single point (90 atoms, 2×2×2 k-mesh): 3 s on one H100 GPU.", "r²SCAN+rVV10 single point, 58 runs: from 5 s (54 atoms, 2×2×2 k-mesh) to 36 s (90 atoms, 2×2×2 k-mesh) on 16 vCPUs, summing to 8.8 min.", "r²SCAN DFPT permittivity and Born charges with their ground state (18 atoms, 60 k-points, further k-points of its own for the field's response): 16 s on 4 vCPUs (Intel Xeon 6975P-C).", "phono3py and FourPhonon, phonon Boltzmann transport with three-phonon scattering and randomly sampled four-phonon processes, after a fit of force constants to given forces (18 atoms, 405 three-phonon q-points): 13 min on 16 vCPUs (AMD EPYC).", "Together these used 8.4 vCPU-hours and 3 s of an H100."]}}